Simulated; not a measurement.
{"formula": "Zr5Ir3", "space_group": "P6_3/mcm", "property": "orbital make-up of the electronic states", "method": {"name": "r²SCAN, with Löwdin's projections of the states", "program": "our DFT code", "known_error": "In our tests on 61 crystals, our DFT code and VASP agreed within 0.05 eV on a centre and 1 point on a share nine times in ten, but another choice of orbitals often changes a share by 10 to 60% of itself, and typically moves a centre by 0.1 eV, or by 0.3 for an early metal's d and 0.7 for a metal's p."}, "notes": ["Our DFT code projects the states on free atoms' orbitals, made orthogonal by Löwdin's method, and our own script averages over energy, so counts and shares are approximate.", "A shell's centre is the mean energy of the middle 80% of its filled states, over all its element's atoms, and its marks are the means around their 10% and 90% points. Its count includes its share of the bonds, so a formally empty shell has one too.", "Energies are from the Fermi level, and states are counted down to −12 eV, or −17 for Zr 4d. A shell may have gaps between its marks, so its centre is a mean and needn't be a level. Weight in a distant band can pull a mark far out, and the centre too.", "Densities of states are of both spins, and are converged to about 5%, except beside narrow peaks and in dips. Those at the Fermi level are averaged over about 0.1 eV, so beside a steep edge they take in its tail.", "The rest of the states lies in shells that aren't named, such as most elements' outer s, or in no orbital, as between the atoms. Most metals' empty p shells aren't projected on, so their neighbours' counts and shares take in part of that weight.", "These states are calculated without spin–orbit coupling, which would split Ir 5d.", "The remaining notes are on the crystal's structure and ground state.", "A real form can lie above another if it is made at high pressure or temperature. DFT can also misrank two forms, as r²SCAN puts rutile above anatase, and hcp Co above bcc."], "values": {"filled_shells": {"Zr 4d": {"electrons_per_atom": 3.0, "centre_eV": -2.34, "lower_mark_eV": -4.7, "upper_mark_eV": -0.3}, "Ir 5d": {"electrons_per_atom": 7.9, "centre_eV": -3.23, "lower_mark_eV": -4.4, "upper_mark_eV": -1.8}}, "states_at_the_fermi_level_per_eV_per_atom": 0.83, "mean_states_per_eV_per_atom_in_ranges_from_the_fermi_level": {"−1.5 to 0 eV": 0.8, "−0.3 to 0 eV": 0.86, "0 to 0.3 eV": 0.76, "0 to 1.5 eV": 0.98}, "shares_at_the_fermi_level_percent": {"Zr 4d": 71, "Ir 5d": 10, "the rest": 19}, "states_at_the_fermi_level_per_eV_per_atom_of_its_element": {"Zr 4d": 0.94, "Ir 5d": 0.23}}, "structure": {"cell": {"a": 8.039, "c": 5.52}, "sites": [["Zr", "4d", "1/3", "2/3", 0], ["Zr", "6g", 0.2427, 0, 0.25], ["Ir", "6g", 0.6024, 0, 0.25]], "relaxed_in": "r²SCAN", "starting_structure": "a calculated one from the Materials Project"}, "ground_state": {"method": "r²SCAN", "program": "our DFT code", "energy_above_hull_meV_per_atom": 10, "magnetic_order": "none"}, "notes_on_the_results": {"notes": ["Within 1.5 eV of the Fermi level the density of states, per eV and atom and averaged over about 0.1 eV, is highest (1.29) at +1.10 eV. Within 1.5 eV of the Fermi level it is lowest (0.61) at +0.55 eV.", "The remaining notes are on the crystal's structure and ground state.", "The crystal lies 10 meV per atom above another structure of this formula, one from the Materials Project in space group P6_122."]}, "run_times": {"this_property": ["Our DFT code, r²SCAN single point with density of states (16 atoms, 175 k-points, 1,200-point k-mesh for the density of states): 32 s on 16 vCPUs (AMD EPYC)."]}}